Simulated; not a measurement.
{"formula": "LiAgRhF5", "space_group": "C2/c", "property": "Bader charges", "method": {"name": "r²SCAN, with Bader's analysis of the density", "program": "our DFT code", "known_error": "In our tests on over 100 crystals, our DFT code's and VASP's mean charges of an element differed by 0.01 e in the median, and by about 0.3 e at most, in perchlorates, where our DFT code's match a calculation with all the electrons."}, "notes": ["Sites are numbered by element in the order of the structure's list, and are given only where an element's atoms differ by 0.05 e or more.", "A Bader charge is not an oxidation state: in a salt it's usually smaller, and in an alloy it also counts how the atoms share the space.", "Our own script averages the atoms' charges, and gives any maximum of the density on a bond between two like atoms of a non-metal or metalloid to those atoms.", "The remaining notes are on the crystal's structure and ground state.", "r²SCAN puts Cu's and Ag's filled d levels too high, so such a compound's gap is typically 1 to 2 eV too narrow, and can close."], "values": {"mean_charges_e": {"Li": 0.91, "Ag": 0.82, "Rh": 1.68, "F": -0.68}, "charges_of_unlike_sites_e": {"F1": -0.61, "F2": -0.7, "F3": -0.71}, "mean_basin_volumes_Å3": {"Li": 3.0, "Ag": 19.7, "Rh": 11.9, "F": 13.8}}, "structure": {"cell": {"a": 6.61, "b": 9.335, "c": 7.224, "beta": 111.4}, "sites": [["Li", "4e", 0, 0.3125, 0.25], ["Ag", "4e", 0, 0.65, 0.25], ["Rh", "4a", 0, 0, 0], ["F", "4e", 0, 0.9125, 0.25], ["F", "8f", 0.1146, 0.1894, 0.1139], ["F", "8f", 0.1954, 0.4367, 0.4327]], "relaxed_in": "r²SCAN", "starting_structure": "a calculated one from the Alexandria database"}, "ground_state": {"method": "r²SCAN", "program": "our DFT code", "energy_above_hull_meV_per_atom": 10, "magnetic_order": "none"}, "run_times": {"this_property": ["Our DFT code, r²SCAN single point with Bader charges (16 atoms, 192 k-points): 10 s on 16 vCPUs (Intel Xeon)."]}}